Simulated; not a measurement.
{"formula": "AgPdInF6", "space_group": "P4_2nm", "property": "altermagnetism and spin splitting", "method": {"name": "r²SCAN", "program": "dft", "known_error": "Its classing of a given order agreed with a second analysis for all 137 antiferromagnets in our tests, so it is as sure as the calculated order and structure."}, "notes": ["These values belong to the calculated collinear order, which may well not be the real one, and another order would have others.", "In the calculated order, spins are opposed in half of the Pd–Pd pairs at 5.14 Å and in half at 6.30 Å. The real crystal's pattern can be another.", "The remaining notes are on the crystal's structure and ground state.", "r²SCAN can choose the wrong magnetic order, or give one to a crystal that really has none."], "caution": "The crystal's structure or ground state is in some doubt; see the notes after the results.", "values": {"is_altermagnet": false, "largest_spin_moment_within_a_sphere_μB": 1.43, "best_other_order_less_best_altermagnet_meV_per_magnetic_atom": -3.7}, "structure": {"cell": {"a": 5.144, "c": 10.277}, "sites": [["Ag", "2a", 0, 0, 0], ["Pd", "2a", 0, 0, 0.331], ["In", "2a", 0, 0, 0.6668], ["F", "4c", 0.1777, 0.1777, 0.5052], ["F", "4c", 0.2021, 0.2021, 0.8112], ["F", "4c", 0.2142, 0.2142, 0.1801]], "relaxed_in": "r²SCAN", "starting_structure": "a calculated one from the Alexandria database"}, "ground_state": {"method": "r²SCAN", "program": "dft", "energy_above_hull_meV_per_atom": 41, "magnetic_order": "antiferromagnetic"}, "notes_on_the_results": {"notes": ["It isn't an altermagnet, since a translation takes one spin's atoms to the other's, which makes the two spins' bands the same at every k-point. Of the orders that were searched, the best altermagnet lies 3.7 meV per Pd higher. That compares the best order of each sort on the structure and k-points of the search's rougher runs, and so leaves out what each gains by relaxing.", "The remaining notes are on the crystal's structure and ground state.", "Without a U, the gap in r²SCAN of a compound with moments on an open d shell can be several times too narrow."]}}